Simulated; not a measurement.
{"series": "Ions by the loss of H from GeHX3, in the gas", "what_changes": "the ligand X", "about": "These values are gathered from the members' own records, and the series may have further members that aren't given here. A pair of members is compared in the methods that have both. The methods disagree on it if two put it in opposite orders, each by more than any stated margin, and it's otherwise too close to tell if one is within that margin. Signs are counted likewise. A percentage is null where the mean size is within the margin. Agreement between methods doesn't show that they're right.", "quantities": [{"quantity": "the threshold at 0 K of dissociative attachment, with the electron on what is lost, in eV", "methods_and_checks": ["A threshold is the least energy that an electron has to bring for the parts at rest, with no barrier or resonance calculated, and a negative one means that the step gives out energy. Single points in PySCF, in a triple-zeta basis with diffuse functions (quadruple zeta for CCSD(T)), on ωB97X-D3(BJ) structures, with a shared spin–orbit shift and, unless the value is vertical, zero-point energy. A member may never have been made. Each ion has the lowest form that any start reached. Other isomers weren't searched for, and may lie lower. Thresholds of attachment aren't checked against measurements."], "members": [{"member": "e⁻ + GeHMe3 → GeMe3 + H⁻ (X = Me)", "ωB97M-V": 2.85, "PBE0-D3(BJ)": 2.91, "r²SCAN-D4": 2.83, "B2GP-PLYP-D3(BJ)": 3.06, "CCSD(T)": 2.95}, {"member": "e⁻ + GeHEt3 → GeEt3 + H⁻ (X = Et)", "ωB97M-V": 2.84, "PBE0-D3(BJ)": 2.89, "r²SCAN-D4": 2.81, "B2GP-PLYP-D3(BJ)": 3.04, "CCSD(T)": 2.93}, {"member": "e⁻ + GeHF3 → GeF3 + H⁻ (X = F)", "ωB97M-V": 2.8, "PBE0-D3(BJ)": 2.89, "r²SCAN-D4": 2.78, "B2GP-PLYP-D3(BJ)": 3.07, "CCSD(T)": 3.0}, {"member": "e⁻ + GeHBr3 → GeBr3 + H⁻ (X = Br)", "ωB97M-V": 2.36, "PBE0-D3(BJ)": 2.41, "r²SCAN-D4": 2.3, "B2GP-PLYP-D3(BJ)": 2.57, "CCSD(T)": 2.51}, {"member": "e⁻ + GeHI3 → GeI3 + H⁻ (X = I)", "ωB97M-V": 2.19, "PBE0-D3(BJ)": 2.22, "r²SCAN-D4": 2.1, "B2GP-PLYP-D3(BJ)": 2.36, "CCSD(T)": 2.29}, {"member": "e⁻ + GeH(NH2)3 → Ge(NH2)3 + H⁻ (X = NH2, amido)", "ωB97M-V": 2.65, "PBE0-D3(BJ)": 2.69, "r²SCAN-D4": 2.56, "B2GP-PLYP-D3(BJ)": 2.87, "CCSD(T)": 2.79}, {"member": "e⁻ + GeH(OH)3 → Ge(OH)3 + H⁻ (X = OH, hydroxo)", "ωB97M-V": 2.71, "PBE0-D3(BJ)": 2.77, "r²SCAN-D4": 2.65, "B2GP-PLYP-D3(BJ)": 2.95, "CCSD(T)": 2.88}, {"member": "e⁻ + GeH(OMe)3 → Ge(OMe)3 + H⁻ (X = OMe, methoxo)", "ωB97M-V": 2.7, "PBE0-D3(BJ)": 2.73, "r²SCAN-D4": 2.59, "B2GP-PLYP-D3(BJ)": 2.92, "CCSD(T)": 2.85}], "agreement": {"margin": 0.05, "all methods": {"on_each_member's_sign": {"agree": 8, "disagree": 0}, "on_each_pair's_order": {"agree": 22, "disagree": 0, "too_close_to_tell": 6}}, "PBE0-D3(BJ) against ωB97M-V": {"on_each_member's_sign": {"agree": 8, "disagree": 0}, "on_each_pair's_order": {"agree": 23, "disagree": 0, "too_close_to_tell": 5}, "mean_difference": 0.0513, "mean_absolute_difference_as_percent_of_the_mean_size": 1.9, "mean_absolute_difference_in_changes_between_members_as_percent_of_their_mean_size": 8.4}, "r²SCAN-D4 against ωB97M-V": {"on_each_member's_sign": {"agree": 8, "disagree": 0}, "on_each_pair's_order": {"agree": 23, "disagree": 0, "too_close_to_tell": 5}, "mean_difference": -0.06, "mean_absolute_difference_as_percent_of_the_mean_size": 2.3, "mean_absolute_difference_in_changes_between_members_as_percent_of_their_mean_size": 15.5}, "B2GP-PLYP-D3(BJ) against ωB97M-V": {"on_each_member's_sign": {"agree": 8, "disagree": 0}, "on_each_pair's_order": {"agree": 23, "disagree": 0, "too_close_to_tell": 5}, "mean_difference": 0.218, "mean_absolute_difference_as_percent_of_the_mean_size": 8.2, "mean_absolute_difference_in_changes_between_members_as_percent_of_their_mean_size": 12.6}, "CCSD(T) against ωB97M-V": {"on_each_member's_sign": {"agree": 8, "disagree": 0}, "on_each_pair's_order": {"agree": 22, "disagree": 0, "too_close_to_tell": 6}, "mean_difference": 0.138, "mean_absolute_difference_as_percent_of_the_mean_size": 5.2, "mean_absolute_difference_in_changes_between_members_as_percent_of_their_mean_size": 17.1}}}, {"quantity": "the threshold at 0 K of dissociative ionisation, in eV", "methods_and_checks": ["A threshold is the least energy that an electron has to bring for the parts at rest, with no barrier or resonance calculated, and a negative one means that the step gives out energy. Single points in PySCF, in a triple-zeta basis with diffuse functions (quadruple zeta for CCSD(T)), on ωB97X-D3(BJ) structures, with a shared spin–orbit shift and, unless the value is vertical, zero-point energy. A member may never have been made. Each ion has the lowest form that any start reached. Other isomers weren't searched for, and may lie lower. The check that follows covers only the members that are marked as within it. On 16 measured thresholds of dissociative ionisation (of halomethanes, three hydrides and three carbonyls), ωB97M-V is off by a mean of 0.25 eV (2.1%), which passes the limit of 3% that was set beforehand, as do its trends."], "members": [{"member": "e⁻ + GeHMe3 → GeMe3⁺ + H + 2 e⁻ (X = Me)", "ωB97M-V": 9.85, "PBE0-D3(BJ)": 9.76, "r²SCAN-D4": 9.87, "B2GP-PLYP-D3(BJ)": 9.82, "CCSD(T)": 10.0}, {"member": "e⁻ + GeHEt3 → GeEt3⁺ + H + 2 e⁻ (X = Et)", "ωB97M-V": 9.62, "PBE0-D3(BJ)": 9.5, "r²SCAN-D4": 9.61, "B2GP-PLYP-D3(BJ)": 9.58, "CCSD(T)": 9.77}, {"member": "e⁻ + GeHF3 → GeF3⁺ + H + 2 e⁻ (X = F)", "ωB97M-V": 13.69, "PBE0-D3(BJ)": 13.62, "r²SCAN-D4": 13.66, "B2GP-PLYP-D3(BJ)": 13.66, "CCSD(T)": 13.75}, {"member": "e⁻ + GeHBr3 → GeBr3⁺ + H + 2 e⁻ (X = Br)", "ωB97M-V": 11.25, "PBE0-D3(BJ)": 11.13, "r²SCAN-D4": 11.18, "B2GP-PLYP-D3(BJ)": 11.14, "CCSD(T)": 11.29}, {"member": "e⁻ + GeHI3 → GeI3⁺ + H + 2 e⁻ (X = I)", "ωB97M-V": 10.6, "PBE0-D3(BJ)": 10.43, "r²SCAN-D4": 10.45, "B2GP-PLYP-D3(BJ)": 10.39, "CCSD(T)": 10.56}, {"member": "e⁻ + GeH(NH2)3 → Ge(NH2)3⁺ + H + 2 e⁻ (X = NH2, amido)", "ωB97M-V": 9.44, "PBE0-D3(BJ)": 9.35, "r²SCAN-D4": 9.44, "B2GP-PLYP-D3(BJ)": 9.39, "CCSD(T)": 9.53}, {"member": "e⁻ + GeH(OH)3 → Ge(OH)3⁺ + H + 2 e⁻ (X = OH, hydroxo)", "ωB97M-V": 11.16, "PBE0-D3(BJ)": 11.07, "r²SCAN-D4": 11.13, "B2GP-PLYP-D3(BJ)": 11.11, "CCSD(T)": 11.22}, {"member": "e⁻ + GeH(OMe)3 → Ge(OMe)3⁺ + H + 2 e⁻ (X = OMe, methoxo)", "ωB97M-V": 10.54, "PBE0-D3(BJ)": 10.44, "r²SCAN-D4": 10.46, "B2GP-PLYP-D3(BJ)": 10.4, "CCSD(T)": 10.54}], "agreement": {"margin": 0.05, "all methods": {"on_each_member's_sign": {"agree": 8, "disagree": 0}, "on_each_pair's_order": {"agree": 26, "disagree": 0, "too_close_to_tell": 2}}, "PBE0-D3(BJ) against ωB97M-V": {"on_each_member's_sign": {"agree": 8, "disagree": 0}, "on_each_pair's_order": {"agree": 27, "disagree": 0, "too_close_to_tell": 1}, "mean_difference": -0.106, "mean_absolute_difference_as_percent_of_the_mean_size": 1.0, "mean_absolute_difference_in_changes_between_members_as_percent_of_their_mean_size": 2.3}, "r²SCAN-D4 against ωB97M-V": {"on_each_member's_sign": {"agree": 8, "disagree": 0}, "on_each_pair's_order": {"agree": 26, "disagree": 0, "too_close_to_tell": 2}, "mean_difference": -0.0437, "mean_absolute_difference_as_percent_of_the_mean_size": 0.5, "mean_absolute_difference_in_changes_between_members_as_percent_of_their_mean_size": 4.2}, "B2GP-PLYP-D3(BJ) against ωB97M-V": {"on_each_member's_sign": {"agree": 8, "disagree": 0}, "on_each_pair's_order": {"agree": 26, "disagree": 0, "too_close_to_tell": 2}, "mean_difference": -0.0825, "mean_absolute_difference_as_percent_of_the_mean_size": 0.8, "mean_absolute_difference_in_changes_between_members_as_percent_of_their_mean_size": 4.8}, "CCSD(T) against ωB97M-V": {"on_each_member's_sign": {"agree": 8, "disagree": 0}, "on_each_pair's_order": {"agree": 27, "disagree": 0, "too_close_to_tell": 1}, "mean_difference": 0.0638, "mean_absolute_difference_as_percent_of_the_mean_size": 0.7, "mean_absolute_difference_in_changes_between_members_as_percent_of_their_mean_size": 5.3}}}, {"quantity": "the threshold at 0 K of dissociative attachment, with the electron on what remains, in eV", "methods_and_checks": ["A threshold is the least energy that an electron has to bring for the parts at rest, with no barrier or resonance calculated, and a negative one means that the step gives out energy. Single points in PySCF, in a triple-zeta basis with diffuse functions (quadruple zeta for CCSD(T)), on ωB97X-D3(BJ) structures, with a shared spin–orbit shift and, unless the value is vertical, zero-point energy. A member may never have been made. Each ion has the lowest form that any start reached. Other isomers weren't searched for, and may lie lower. Thresholds of attachment aren't checked against measurements."], "members": [{"member": "e⁻ + GeHMe3 → GeMe3⁻ + H (X = Me)", "ωB97M-V": 2.39, "PBE0-D3(BJ)": 2.39, "r²SCAN-D4": 2.38, "B2GP-PLYP-D3(BJ)": 2.41, "CCSD(T)": 2.41}, {"member": "e⁻ + GeHEt3 → GeEt3⁻ + H (X = Et)", "ωB97M-V": 2.29, "PBE0-D3(BJ)": 2.29, "r²SCAN-D4": 2.25, "B2GP-PLYP-D3(BJ)": 2.3, "CCSD(T)": 2.3}, {"member": "e⁻ + GeHF3 → GeF3⁻ + H (X = F)", "ωB97M-V": -0.24, "PBE0-D3(BJ)": -0.19, "r²SCAN-D4": -0.15, "B2GP-PLYP-D3(BJ)": -0.15, "CCSD(T)": -0.04}, {"member": "e⁻ + GeHBr3 → GeBr3⁻ + H (X = Br)", "ωB97M-V": -0.74, "PBE0-D3(BJ)": -0.74, "r²SCAN-D4": -0.73, "B2GP-PLYP-D3(BJ)": -0.72, "CCSD(T)": -0.63}, {"member": "e⁻ + GeHI3 → GeI3⁻ + H (X = I)", "ωB97M-V": -0.86, "PBE0-D3(BJ)": -0.87, "r²SCAN-D4": -0.85, "B2GP-PLYP-D3(BJ)": -0.83, "CCSD(T)": -0.76}, {"member": "e⁻ + GeH(NH2)3 → Ge(NH2)3⁻ + H (X = NH2, amido)", "ωB97M-V": 1.88, "PBE0-D3(BJ)": 1.89, "r²SCAN-D4": 1.87, "B2GP-PLYP-D3(BJ)": 1.91, "CCSD(T)": 1.95}, {"member": "e⁻ + GeH(OH)3 → Ge(OH)3⁻ + H (X = OH, hydroxo)", "ωB97M-V": 0.93, "PBE0-D3(BJ)": 0.98, "r²SCAN-D4": 0.98, "B2GP-PLYP-D3(BJ)": 1.0, "CCSD(T)": 1.08}, {"member": "e⁻ + GeH(OMe)3 → Ge(OMe)3⁻ + H (X = OMe, methoxo)", "ωB97M-V": 0.85, "PBE0-D3(BJ)": 0.88, "r²SCAN-D4": 0.86, "B2GP-PLYP-D3(BJ)": 0.95, "CCSD(T)": 1.0}], "agreement": {"margin": 0.05, "all methods": {"on_each_member's_sign": {"agree": 7, "disagree": 0, "too_close_to_tell": 1}, "on_each_pair's_order": {"agree": 27, "disagree": 0, "too_close_to_tell": 1}}, "PBE0-D3(BJ) against ωB97M-V": {"on_each_member's_sign": {"agree": 8, "disagree": 0}, "on_each_pair's_order": {"agree": 28, "disagree": 0}, "mean_difference": 0.0162, "mean_absolute_difference_as_percent_of_the_mean_size": 1.5, "mean_absolute_difference_in_changes_between_members_as_percent_of_their_mean_size": 1.7}, "r²SCAN-D4 against ωB97M-V": {"on_each_member's_sign": {"agree": 8, "disagree": 0}, "on_each_pair's_order": {"agree": 28, "disagree": 0}, "mean_difference": 0.0137, "mean_absolute_difference_as_percent_of_the_mean_size": 2.3, "mean_absolute_difference_in_changes_between_members_as_percent_of_their_mean_size": 2.9}, "B2GP-PLYP-D3(BJ) against ωB97M-V": {"on_each_member's_sign": {"agree": 8, "disagree": 0}, "on_each_pair's_order": {"agree": 27, "disagree": 0, "too_close_to_tell": 1}, "mean_difference": 0.0462, "mean_absolute_difference_as_percent_of_the_mean_size": 3.6, "mean_absolute_difference_in_changes_between_members_as_percent_of_their_mean_size": 2.5}, "CCSD(T) against ωB97M-V": {"on_each_member's_sign": {"agree": 7, "disagree": 0, "too_close_to_tell": 1}, "on_each_pair's_order": {"agree": 28, "disagree": 0}, "mean_difference": 0.101, "mean_absolute_difference_as_percent_of_the_mean_size": 8.0, "mean_absolute_difference_in_changes_between_members_as_percent_of_their_mean_size": 5.0}}}]}